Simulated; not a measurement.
{"formula": "Fr2KMoCl6", "space_group": "Fm-3m", "property": "magnetic ordering temperature, exchange couplings and magnons", "method": {"name": "r²SCAN+U+rVV10 (U = 2.7 eV on Mo) fit to collinear orders' energies, with a classical Monte Carlo", "program": "The DFT code and UppASD 6.0.2", "known_error": "On oxides and fluorides with a U it was mostly too low, and came within a quarter of the measured ordering temperature for 7 of 9 in our first test but only 1 of 11 in a second, where it gave 0.1 to 2 times the measured one, and it was far too high for a ferromagnetic iodide."}, "notes": ["The couplings are from the energies of collinear orders, with the relaxed crystal held. 8 runs were made, in cells of up to 40 atoms. The k-meshes have 9 to 27 points.", "The Curie–Weiss temperature is much rougher than an ordering temperature, and can have the wrong sign where couplings compete.", "A coupling's neighbours are the number of such pairs that an atom of its first site has, on average.", "With the same couplings, quantum spins S would have mean-field and Curie–Weiss temperatures (S + 1)/S times as large as these classical ones.", "With a U the couplings and magnons may still be too strong. Classical spins order too low, which can hide that in the temperature.", "The values leave out spin–orbit coupling.", "The remaining notes are on the crystal's structure and ground state.", "Nearly all the compounds of Fr from which the hull is built are copies of like elements' compounds, so a missing competing phase is likelier than usual.", "r²SCAN+U+rVV10 can choose the wrong magnetic order, or give one to a crystal that really has none."], "caution": "Some of these results are doubtful; see the notes after them.", "structure": {"cell": {"a": 10.8}, "sites": [["Fr", "8c", 0.25, 0.25, 0.25], ["K", "4a", 0, 0, 0], ["Mo", "4b", 0.5, 0.5, 0.5], ["Cl", "24e", 0.2717, 0, 0]], "relaxed_in": "r²SCAN+U+rVV10 (U = 2.7 eV on Mo)", "starting_structure": "a guess, made by putting other elements into another crystal's structure, with its cell estimated from like compounds, by learned potentials and a fit to DFT's volumes"}, "values": {"neel_temperature_K": null, "mean_field_temperature_K": 2.8, "curie_weiss_temperature_K": -8.5, "model_keeps_the_order": true, "magnon_bandwidth_meV": 0.98, "fastest_magnon_speed_km_per_s": 0.8, "mean_spins_with_what_they_induce_μB": {"Mo": 3.0}, "chief_couplings": [{"pair": "Mo–Mo", "distance_Å": 7.64, "neighbours": 12, "spins": "67% opposed", "J_meV": -0.18}]}, "ground_state": {"method": "r²SCAN+U+rVV10", "program": "dft", "energy_above_hull_meV_per_atom": 0, "magnetic_order": "antiferromagnetic"}, "notes_on_the_results": {"notes": ["They are fitted to E = −Σ J e·e over pairs of unit vectors, so a positive J favours parallel spins. There is 1 coupling, out to 7.6 Å, which takes in those of longer bonds. The fit misses the energies by 0.02 meV per spin, where those energies span 1.5 meV per spin.", "All of one atom's couplings add up to: Mo +0.73 meV. In such a sum each counts as positive where it favours this order. In the model, parallel spins lie 1.5 meV per spin above this order, with the structure held.", "In the model this order is stable against every small turn, so no spiral, canting or other order lies lower.", "In a classical Monte Carlo (UppASD) it orders at 0.94 K, against 2.8 K in mean field. In two directions or three the order has next to no stiffness against a slow twist, since its couplings are weak there, or cancel. The Monte Carlo's figure then rests on what little holds the order together, and on the shape of the sample that was simulated, so it isn't given as a value. Whether and where the real crystal orders would also depend on quantum fluctuations and on the anisotropy, which is left out.", "The magnons are from linear spin-wave theory without anisotropy. The long waves' speed in the slowest direction couldn't be settled.", "The remaining notes are on the crystal's structure and ground state.", "The spins lie 7.6 Å or more apart and hardly couple, so they would be paramagnetic at all but the lowest temperatures.", "The gap in r²SCAN+U+rVV10 may be too narrow, but a U on Mo or W can also open a gap in a crystal that is really a metal."]}, "run_times": {"this_property": ["r²SCAN+U+rVV10 single point, 4 runs (20 atoms, spin-polarised): from 66 s to 2.7 min (both of those: 3×3×3 k-mesh) on 4 vCPUs (Intel Xeon), summing to 7.1 min.", "r²SCAN+U+rVV10 single point, 4 runs (40 atoms, spin-polarised): from 67 s to 94 s (both of those: 18 k-points) on 16 vCPUs (Intel Xeon), summing to 5.4 min.", "UppASD, classical Heisenberg Monte Carlo temperature scan with the model's ground state and spin waves (2 spins and 12 couplings per cell, supercells of some thousands of spins): 17 s on 16 vCPUs (Intel Xeon).", "Together these used 2.0 vCPU-hours."]}}